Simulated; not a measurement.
{"formula": "Rb2Au2ThSe4", "space_group": "C2/m", "property": "relaxed structure and formation energy", "method": {"name": "r²SCAN+rVV10", "program": "our DFT code"}, "notes": ["The values with spin–orbit coupling rest on a further run, with no atom moved. All the others leave it out. In our tests on ThN and ThTe, the coupling raised the formation energy by 0.01 eV per atom in our DFT code, but by 0.06 and 0.03 in VASP.", "The hull is built from a list of measured and predicted phases of these elements, in the same method. Most of those were relaxed by a learned potential and then loosely by DFT, which in a few left the potential's cell as it was.", "In our tests the cohesive energies of 22 transition metals missed by 0.4 eV per atom on average, and a compound carries its elements' errors in proportion.", "In our tests the cohesive energies of Th to Cm missed by up to 1 eV per atom.", "A label such as Se1 counts that element's sites, in the structure's order.", "The formation energy is relative to bcc Rb, fcc Au, fcc Th and trigonal Se.", "Our list of phases has no other structure of this formula, so none was compared.", "Thorium has no stable isotope, so this crystal is radioactive."], "caution": "Some of these results are doubtful; see the notes after them.", "structure": {"cell": {"a": 15.439, "b": 4.275, "c": 8.15, "beta": 109.26}, "sites": [["Rb", "4i", 0.1356, 0, 0.577], ["Au", "4i", 0.3302, 0, 1.0019], ["Th", "2a", 0, 0, 0], ["Se", "4i", 0.1975, 0, 0.1969], ["Se", "4i", 0.4887, 0, 0.2449]], "relaxed_in": "r²SCAN+rVV10", "before_relaxation": {"source": "a calculated one from the Alexandria database", "space_group": "C2/m", "cell": {"a": 17.447, "b": 4.418, "c": 8.038, "beta": 112.76}, "sites": [["Rb", "4i", 0.1404, 0, 0.6146], ["Au", "4i", 0.355, 0, 0.9655], ["Th", "2a", 0, 0, 0], ["Se", "4i", 0.1866, 0, 0.2075], ["Se", "4i", 0.4955, 0, 0.2484]]}}, "values": {"formation_energy_eV_per_atom": -1.2, "energy_above_hull_meV_per_atom": 53, "cohesive_energy_eV_per_atom": 4.14, "band_gap_eV": 0.89, "gap_is_direct": true, "least_direct_gap_eV": 0.89, "density_g_per_cm3": 7.28, "volume_Å3_per_atom": 28.21, "magnetic_order": "none", "formation_energy_with_spin_orbit_eV_per_atom": -1.192, "band_gap_with_spin_orbit_eV": 0.86, "least_direct_gap_with_spin_orbit_eV": 0.86, "dimensions_of_bonding": 3, "is_polar": false, "nearest_neighbours_Å": {"Au–Se": 2.59, "Th–Se": 2.94, "Rb–Se": 3.39}, "neighbours": {"Rb": "7 Se at 3.39 to 3.60 Å", "Au": "4 Se (1 at 2.59, 2 at 2.63 and 1 at 2.98 Å), 2 Au at 3.26 Å and 2 Th at 3.39 Å", "Th": "6 Se (2 at 2.94 and 4 at 2.97 Å) and 4 Au at 3.39 Å [ThSe₆ octahedron, angles 85 to 95°]", "Se1": "3 Au (2 at 2.63 and 1 at 2.98 Å), 1 Th at 2.94 Å and 3 Rb (2 at 3.39 and 1 at 3.53 Å)", "Se2": "1 Au at 2.59 Å, 2 Th at 2.97 Å and 4 Rb (2 at 3.49 and 2 at 3.60 Å)"}, "shortest_distances_of_other_pairs_Å": {"Rb–Au": 3.76, "Rb–Rb": 3.95}, "lowest_mixture_of_other_formulas": [{"formula": "RbAuThSe3", "space_group": "Cmcm", "share_of_atoms": 0.333, "formation_energy_eV_per_atom": -1.469, "structure_is_by_analogy": true}, {"formula": "Rb2ThSe3", "space_group": "C2/m", "share_of_atoms": 0.333, "formation_energy_eV_per_atom": -1.828, "structure_is_from": "Alexandria"}, {"formula": "RbAuSe2", "space_group": "P4/mbm", "share_of_atoms": 0.222, "formation_energy_eV_per_atom": -0.691, "structure_is_by_analogy": true}, {"formula": "Au", "share_of_atoms": 0.111}], "energy_above_that_mixture_meV_per_atom": 53}, "notes_on_the_results": {"notes": ["DFT reaches this structure both by itself and after a learned potential has taken the relaxation's first steps. No distortion of lower symmetry was looked for, except any that an order of spins or orbitals brings, so the crystal may be unstable against one.", "The crystal's relaxation moved far from the starting structure.", "Through its 4 Se, Au shares edges with 2 Au and 2 Th, and corners with 2 Au (Au–Se–Au 109°) and 1 Th. Through its 6 Se, Th shares edges with 4 Au and 2 Th, and corners with 2 Au. That count leaves out Rb.", "No moments survive from a start with parallel spins.", "The band gap is direct, at Γ.", "At its size, the gap in r²SCAN+rVV10 is typically 20 to 40% too narrow, by our tests, and can be under half the real one."], "on_the_method": {"known_error": "On compounds with a large volume per atom in our tests, it missed measured formation enthalpies by 0.06 eV per atom and volumes by 1.7% on average. Its competing phases and elements may have used any of our builds. Put on one zero, their energies agreed within 0.13 meV per atom in nine of ten, but about one magnetic run in fifty ended in another state."}}, "run_times": {"relaxation_and_ground_state": ["The learned potential PET-MAD, first guess at the structure, which DFT may not use (9 atoms): 13 s on 4 vCPUs (AMD EPYC).", "Our DFT code, r²SCAN+rVV10 single point, 4 runs (9 atoms): from 17 s (60 k-points) to 48 s (160 k-points) on 4 vCPUs (Intel Xeon), summing to 1.9 min.", "Our DFT code, r²SCAN+rVV10 single point, 2 runs (9 atoms, 192 k-points): 13 to 18 s each on 16 vCPUs (Intel Xeon).", "Our DFT code, r²SCAN+rVV10 relaxation (9 atoms, 80 k-points, 8 steps): 39 s on 16 vCPUs (Intel Xeon).", "Our DFT code, r²SCAN+rVV10 relaxation, 2 runs (9 atoms): 26 s (36 k-points, 2 steps) and 62 s (24 k-points, 9 steps) on 4 vCPUs (Intel Xeon).", "Our DFT code, r²SCAN+rVV10 single point with band energies (9 atoms, 96 k-points, bands at 178 k-points): 26 s on 16 vCPUs (Intel Xeon).", "Our DFT code, r²SCAN+rVV10 single point with band energies (9 atoms, 96 k-points, bands at 5 k-points): 21 s on 4 vCPUs (Intel Xeon).", "Our DFT code, r²SCAN+rVV10+SOC single point with band energies (9 atoms, 60 k-points, bands at 10 k-points): 14 s on 16 vCPUs (Intel Xeon).", "Together these used 45 vCPU-minutes."]}}